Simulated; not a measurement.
{"formula": "HfCo2Pd", "space_group": "P4/mmm", "property": "optical response and colour of a metal", "method": {"name": "r²SCAN", "program": "dft", "known_error": "In our tests on 21 metals, its reflectance near 633 nm missed the measured one by 4 percentage points in the median, but by 19 to 28 in copper, TiN and AuAl₂, and in an earlier test by 38 in VN."}, "notes": ["The spectrum is that of independent particles, without local fields or spin–orbit coupling. The free electrons' damping isn't calculated, but taken as 0.1 eV. The transitions between bands are smeared by 0.1 eV, and their lifetimes, which would smooth peaks and dips, are left out.", "A reflectance is a flat surface's at normal incidence, and the colour is that of its mirror reflection in daylight. They and ε are means over polarisations. The film is free-standing and has that mean ε, and the sunlight is AM1.5G. The sphere is far smaller than the wavelength, and a value for a range is a mean over photon energy. The dip is the lowest clear local minimum from 390 to 750 nm, and its place is only rough.", "These are the figures of the magnetic order that is given, and can change much with that order. The plasma energy and colour can be far off if the moments are false.", "The lowest plasmon is taken as the first energy at which ε₁ rises through zero with an ε₂ under 2, or under 5 if that zero is sharp. The strongest peak of energy loss can lie far higher. Over 8 eV ε₁ often grazes zero, so the plasmon can be many eV wide, and another zero could have counted. Its energy hasn't been tested against measurement.", "The remaining notes are on the crystal's structure and ground state.", "r²SCAN puts the magnetic metals Cr, Fe and Co too low in energy beside many of their compounds, so one that has been made can seem unstable, most of all where that element is among its competing phases.", "r²SCAN can give a metal moments that are too large, or that the real one lacks, and can choose the wrong order."], "structure": {"cell": {"a": 3.799, "c": 3.871}, "sites": [["Hf", "1a", 0, 0, 0], ["Co", "2e", 0, 0.5, 0.5], ["Pd", "1c", 0.5, 0.5, 0]], "relaxed_in": "r²SCAN", "starting_structure": "a calculated one from the Alexandria database"}, "values": {"unscreened_plasma_energy_of_free_electrons_eV": 3.89, "polarisation_of_plasmon_and_onset": "none, as they are those of the mean ε", "lowest_plasmon_eV": 15.14, "interband_onset_eV": null, "reflectance_percent": {"450 nm": 58, "550 nm": 59, "633 nm": 55, "650 nm": 54}, "permittivity_at_633_nm": {"ε1": 22, "ε2": 29}, "dip_in_reflectance": {"wavelength_nm": 400, "reflectance_percent": 56}, "interband_ε2": {"0.5 eV": 19, "0.75 eV": 17, "1 eV": 15, "1.25 eV": 19, "1.5 eV": 17, "2 eV": 30, "3 eV": 23, "5 eV": 7.3}, "colour_CIELAB": {"L*": 81, "a*": -3, "b*": 0, "C*": 3}, "sunlight_absorbed_by_an_opaque_piece_percent": 46, "daylight_through_a_10_nm_film_percent": 12, "width_of_hyperbolic_range_eV": 0.0, "absorption_of_a_small_sphere_in_water_um2_per_um3": {"400 to 700 nm": 8.2, "700 to 1350 nm": 3.3}, "mean_interband_ε2_from_800_to_2500_nm": 18}, "ground_state": {"method": "r²SCAN", "program": "dft", "energy_above_hull_meV_per_atom": 144, "magnetic_order": "ferromagnetic"}, "notes_on_the_results": {"notes": ["The mean ε₁ first rises through zero at 0.76 eV, but with an ε₂ of 20 that is too damped to count as a plasmon. The lowest zero that is sharp, or has little loss, is the plasmon at 15.14 eV.", "Up to 8 eV, the mean ε₂ of the transitions between bands has local peaks of 21 at 0.6 eV and 35 at 2.3 eV. It is already over 1 at 0.3 eV, the lowest energy that is looked at, so no onset is given. A clear window, in which it stays under 1 just above the plasmon, is looked for only where the plasmon lies under 5 eV.", "At 633 nm, depending on the polarisation, it reflects 56% across c and 53% along c, a contrast of 3 points.", "Between 0.5 and 5 eV, a small sphere of it in water absorbs with its most prominent peak at 4.96 eV, where its cross-section for each volume is 73 μm² per μm³ and ε is −3.0 + 6.8i. The sphere's plasmon needs ε₁ near −3.5 and a small ε₂.", "From 2.74 eV to 3.12 eV, ε₁ is negative for one polarisation and positive for another, and that is the widest of several such stretches. But to count as hyperbolic it has to be larger in size than ε₂ in both, and no such range is 0.05 eV wide. Within that stretch it comes nearest at 2.88 eV, where ε is 2.1 + 24i across c and −4.4 + 23i along c."]}, "run_times": {"this_property": ["r²SCAN single point with independent-particle optics (4 atoms, 3,888 k-points, 972-point k-mesh for the optics, 79 bands, k·p interpolation between the k-points, spin-polarised): 2.6 min on 4 vCPUs (Intel Xeon)."]}}